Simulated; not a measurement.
{"material": "A free film of tetragonal (P4₂/nmc) Hf0.5Zr0.5O2 with (112) faces, 8 layers of cations thick, at its crystal's own lattice, with 1 × (O added as a peroxide) on each face of the cell", "series": ["A free film of tetragonal (P4₂/nmc) Hf0.5Zr0.5O2 with (112) faces, 8 layers of cations thick, at its crystal's own lattice, with both faces ended alike. What changes is the ending.", "A free film of a compound in the phase tetragonal (P4₂/nmc) with (112) faces, 8 layers of cations thick, at its crystal's own lattice, with 1 × (O added as a peroxide) on each face of the cell. What changes is the compound.", "A free film of Hf0.5Zr0.5O2 with faces that come from the fluorite cube's {110}, 8 layers of cations thick, at its crystal's own lattice, with 1 × (O added as a peroxide) on each face of the cell. What changes is the phase and its face.", "A free film of tetragonal (P4₂/nmc) Hf0.5Zr0.5O2 with (112) faces, 8 layers of cations thick, at its crystal's own lattice, with n × (O added as a peroxide) on each face of the cell. What changes is the number n."], "method": "Plane-wave PAW DFT in VASP 6.6.1, with static nuclei and a 600 eV cutoff, on a neutral periodic film of Hf8Zr8O34 with 14 Å of vacuum and a dipole correction. It was cut from the crystal's r²SCAN+rVV10 structure (indexed on a cell of 3.580, 3.580 and 5.181 Å at 90.0°, 90.0° and 90.0°), with a face of 5.062 × 7.243 Å at 90.0°. Hf and Zr fill alternate planes, which cross the film. Energies are on a 2×1 k-mesh that is shifted off Γ. Levels are on a 2×2 one with Γ, which can miss a band's edge, and so are HSE06's energies, as differences from r²SCAN+rVV10's. One-shot HSE06 is HSE06's energy and levels on r²SCAN+rVV10's orbitals, without self-consistency. There is no vibrational energy, substrate or electrode. The learned potential PET-MAD, with an electrostatic term of ours, relaxed 369 arrangements of a face on 1 cut of the crystal, with the inside held, and then 48 whole films. It also relaxed 7 starts made from the forms that like films take at another thickness or strain, in a smaller cell or in a like compound, or from its own with Hf and Zr exchanged. With steps from PET-MAD, r²SCAN+rVV10 relaxed 3 structures, and this is the lowest that keeps the phase. The others ended +0.08 and +0.14 eV from it. No larger cell was searched, and no other phase unless this film or a like one fell into it. Every atom was free, with no symmetry. The other functionals' values are single points on that structure and on its crystal's. By our own marks, a film keeps its phase if at most a twentieth of its middle layers' bonds break, as few are new, and as vectors they lie within 0.3 Å of the crystal's on average, and keep 40% of the differences between their lengths. A bond that moves by over 1.2 Å counts as broken.", "known_errors": ["We have no measured energy for this sort of ending.", "The crystals' ionisation energies in HSE06, one-shot or self-consistent, against 9 from photoemission on oxides and GaN: 7% off on average (our mark is 10%), and 3 are too large in size; the changes between them are 71% off (mark 50%), and 24 of 27 go the right way. This missed our marks.", "A search with twice the effort, from another seed, found a lower form, by over 0.02 J/m², in 3 of 34 films with an ending or moved ions that keep their phase. The largest gain was 0.09 J/m², or 8% of their mean surface energy.", "The records give the forms so found, but a film with no such start may have missed as much.", "In PBEsol, Quantum ESPRESSO's energies for each area differ from VASP's by 1.1% on average, in 82 of our bare films.", "On average over the 306 of our bare Hf0.5Zr0.5O2 films that had both, one-shot HSE06 differs from self-consistent HSE06 by 0.2% in the energy for each area, +0.05 eV (+0.6%) in the ionisation energy and +0.13 eV (+2.4%) in the gap."], "doubts": ["Some of these results are doubtful; see the notes after them."], "thickness_at_the_crystal's_density_nm": 1.45, "r²SCAN+rVV10_phase": "Of the 96 bonds that its middle has as cut, it has broken 2, and it has made 0 new. As vectors they lie 0.22 Å from the crystal's, and have 92% of the differences between their lengths. The coordination there is 6.8. So it keeps its phase.", "energies": {"about": "The film's energy over that of its crystal and the gases, for the area of its two faces, so it's their mean. The cell takes up 1 O2, as free molecules at 0 K.", "surface_energy_J_per_m2": {"r²SCAN+rVV10": 1.701, "r²SCAN": 1.491, "PBEsol": 1.349, "LDA": 1.482, "one-shot HSE06": 1.43, "HSE06": 1.425, "spread_as_percent_of_the_main_value": 21}, "the_compound's_usual_phase": "monoclinic (P2₁/c)", "the_film's_energy_over_that_phase's_crystal_and_the_gases_meV_per_cation": {"r²SCAN+rVV10": 581.6, "r²SCAN": 540.6, "PBEsol": 492.6, "LDA": 508.7, "one-shot HSE06": 535.1, "HSE06": 532.4}, "its_own_crystal's_part_of_that_meV_per_cation": {"r²SCAN+rVV10": 94.9, "r²SCAN": 114.1, "PBEsol": 106.6, "LDA": 84.7, "one-shot HSE06": 125.9, "HSE06": 124.8}, "coverage": "2.73 × (O added as a peroxide) per nm²", "energy_of_the_change_from_the_bare_film_eV": {"for": "each (O added as a peroxide)", "r²SCAN+rVV10": -0.167, "r²SCAN": -0.078, "PBEsol": -0.155, "LDA": -0.351, "one-shot HSE06": 0.09, "HSE06": 0.071, "methods_agree_on_the_sign": "no"}}, "r²SCAN+rVV10_stress": {"about": "The film's stress beyond its crystal's, as the mean of its two faces. It's positive where a face would shrink, and x is along the cell's first axis.", "surface_stress_N_per_m": {"xx": -0.72, "yy": 6.57, "xy": -0.03}}, "levels_eV": {"the_top's_vacuum_over_the_bottom's": {"r²SCAN+rVV10": 0.0, "r²SCAN": 0.0, "PBEsol": 0.0, "LDA": 0.0, "HSE06": 0.0}, "about_the_edges": "Against the vacuum beside each face. The film's own edges are its last filled and first empty levels, wherever in the film they lie. The crystal's edges are those of the bulk, placed by the mean potential at the middle layers' cations, so they leave out surface states and confinement.", "the_film's_own_edges": {"r²SCAN+rVV10": {"top": {"ionisation_energy": 6.81, "electron_affinity": 2.83}, "bottom": {"ionisation_energy": 6.81, "electron_affinity": 2.83}, "gap": 3.98}, "one-shot HSE06": {"top": {"ionisation_energy": 7.68, "electron_affinity": 2.24}, "bottom": {"ionisation_energy": 7.68, "electron_affinity": 2.24}, "gap": 5.44}, "HSE06": {"top": {"ionisation_energy": 7.65, "electron_affinity": 2.31}, "bottom": {"ionisation_energy": 7.65, "electron_affinity": 2.31}, "gap": 5.34}}, "the_crystal's_edges": {"r²SCAN+rVV10": {"top": {"ionisation_energy": 7.6, "electron_affinity": 2.78}, "bottom": {"ionisation_energy": 7.59, "electron_affinity": 2.78}, "gap": 4.82}, "one-shot HSE06": {"top": {"ionisation_energy": 8.3, "electron_affinity": 2.27}, "bottom": {"ionisation_energy": 8.3, "electron_affinity": 2.26}, "gap": 6.04}, "HSE06": {"top": {"ionisation_energy": 8.3, "electron_affinity": 2.36}, "bottom": {"ionisation_energy": 8.3, "electron_affinity": 2.36}, "gap": 5.94}}, "a_triplet's_energy_over_this_state_in_r²SCAN+rVV10": "about 4.0. "}, "r²SCAN+rVV10_structure": {"about": "Coordinations are Hoppe's effective ones, with their weighted bond lengths. An anion's charge is Bader's, with its hydrogens'. A face's anions are those down to 1.2 Å under its outer layer of cations.", "space_group_within_0.05_A": "P2_1", "its_cut_leaves_two_like_faces": true, "the_crystal": {"coordination": 6.7, "bond_A": 2.15, "bader_charge_e": 2.68, "anions": ["8 O on 4 cations at 2.22 Å, -1.34 e"]}, "layers_of_cations_from_the_top": {"coordination": [5.8, 6.7, 7.3, 6.3, 6.3, 7.3, 6.7, 5.8], "bond_A": [2.109, 2.146, 2.178, 2.13, 2.131, 2.178, 2.146, 2.109], "bader_charge_e": [2.61, 2.65, 2.69, 2.67, 2.67, 2.69, 2.65, 2.61]}, "spacings_between_them_A": [1.556, 1.919, 1.867, 1.743, 1.867, 1.918, 1.556], "their_changes_from_the_crystal's_percent": [-14.1, 6.0, 3.1, -3.7, 3.1, 5.9, -14.1], "each_face's_anions_and_any_foreign_ones_inside": {"top": ["1 O on 2 cations at 2.02 Å, -1.24 e", "2 O on 3 cations at 2.10 Å, -1.30 e", "2 O of a peroxide on 2 cations at 2.21 Å, -0.68 e"], "bottom": ["1 O on 2 cations at 2.02 Å, -1.24 e", "2 O on 3 cations at 2.10 Å, -1.30 e", "2 O of a peroxide on 2 cations at 2.21 Å, -0.68 e"]}, "cell_A": [[5.062, 0.0, 0.0], [0.0, 7.243, 0.0], [0.0, 0.0, 28.0]], "fractional_positions": {"O": "0.8972 0.0827 0.7506; 0.3974 0.4832 0.7472; 0.3959 0.6852 0.7459; 0.9089 0.5800 0.7211; 0.3385 0.0742 0.7170; 0.7923 0.8703 0.6692; 0.8065 0.2871 0.6644; 0.3046 0.3624 0.6594; 0.2905 0.7974 0.6568; 0.7545 0.5875 0.6110; 0.2406 0.0906 0.6025; 0.7507 0.0514 0.5903; 0.2233 0.5627 0.5823; 0.7575 0.3481 0.5405; 0.2592 0.8485 0.5364; 0.7665 0.7870 0.5290; 0.2608 0.2952 0.5260; 0.7605 0.0872 0.4740; 0.2668 0.5954 0.4710; 0.7597 0.5341 0.4634; 0.2570 0.0344 0.4595; 0.7223 0.8199 0.4177; 0.2499 0.3310 0.4096; 0.7396 0.2920 0.3974; 0.2533 0.7952 0.3890; 0.7901 0.5853 0.3432; 0.8036 0.0203 0.3406; 0.3055 0.0954 0.3356; 0.2918 0.5123 0.3309; 0.8377 0.3086 0.2830; 0.4083 0.8026 0.2789; 0.8952 0.6975 0.2540; 0.8966 0.8996 0.2528; 0.3964 0.3002 0.2494", "Zr": "0.0718 0.3058 0.7222; 0.5733 0.5834 0.6782; 0.0152 0.8143 0.5977; 0.5062 0.0689 0.5315; 0.0062 0.3131 0.4686; 0.5147 0.5681 0.4023; 0.0726 0.7994 0.3218; 0.5710 0.0770 0.2778", "Hf": "0.0673 0.8553 0.7215; 0.5200 0.0822 0.6544; 0.0145 0.3344 0.5978; 0.5057 0.5693 0.5307; 0.0055 0.8131 0.4691; 0.5136 0.0483 0.4021; 0.0193 0.3006 0.3456; 0.5667 0.5274 0.2785"}}, "notes_on_the_results": {"doubts": ["The bare film leaves this phase, so the energy of the change from it includes that, and is only rough. "]}, "run_times": ["a crystal's r²SCAN+rVV10 relaxation in VASP, with steps from PET-MAD, 5 runs (12 to 24 atoms): 246 to 776 s each on 16 vCPUs (AMD EPYC, Intel Xeon).", "a search of the faces with the learned potential PET-MAD, 5 runs (48 to 50 atoms): 157 to 272 s each on 16 vCPUs (AMD EPYC, Intel Xeon).", "a film's r²SCAN+rVV10 relaxation in VASP, with steps from PET-MAD, 17 runs (48 to 50 atoms): 244 to 2,304 s each on 16 vCPUs (AMD EPYC, Intel Xeon).", "relaxations with the learned potential PET-MAD, 6 runs (48 to 50 atoms): 35 to 135 s each on 8 vCPUs (AMD EPYC, Intel Xeon).", "a film's single points in VASP, in r²SCAN+rVV10, r²SCAN, PBEsol and the LDA, with Bader's charges by critic2, 2 runs (48 to 50 atoms): 567 to 587 s each on 16 vCPUs (AMD EPYC).", "a film's r²SCAN+rVV10 single point in VASP, as a triplet (50 atoms): 1,183 s on 16 vCPUs (AMD EPYC).", "a film's one-shot HSE06 single point in VASP, after one in r²SCAN+rVV10, 2 runs (48 to 50 atoms): 786 to 950 s each on 16 vCPUs (AMD EPYC, Intel Xeon).", "a film's HSE06 single point in VASP, after one in r²SCAN+rVV10, 2 runs (48 to 50 atoms): 4,397 to 4,495 s each on 32 vCPUs (AMD EPYC).", "a crystal's single points in VASP, in r²SCAN+rVV10, r²SCAN, PBEsol and the LDA, with Bader's charges by critic2 (12 atoms): 160 s on 8 vCPUs (Intel Xeon).", "a crystal's one-shot HSE06 single point in VASP, after one in r²SCAN+rVV10, 3 runs (12 atoms): 203 to 254 s each on 8 vCPUs (AMD EPYC).", "a crystal's HSE06 single point in VASP, after one in r²SCAN+rVV10, 3 runs (12 atoms): 899 to 1,123 s each on 32 vCPUs (AMD EPYC).", "a crystal's single points in VASP, in r²SCAN+rVV10, r²SCAN, PBEsol and the LDA, with Bader's charges by critic2, 2 runs (12 atoms): 192 to 322 s each on 16 vCPUs (AMD EPYC).", "a molecule's r²SCAN+rVV10 relaxation in VASP, with steps from PET-MAD, and its single points in the other functionals (2 atoms): 832 s on 16 vCPUs (AMD EPYC)."]}